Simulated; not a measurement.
{"formula": "PdZn2", "space_group": "C2/c", "property": "Bader charges", "method": {"name": "r²SCAN, with Bader's analysis of the density", "program": "our DFT code", "known_error": "In our tests on over 100 crystals, our DFT code's and VASP's mean charges of an element differed by 0.01 e in the median, and by about 0.3 e at most, in perchlorates, where our DFT code's match a calculation with all the electrons."}, "notes": ["A Bader charge is not an oxidation state: in a salt it's usually smaller, and in an alloy it also counts how the atoms share the space.", "Our own script averages the atoms' charges, and gives any maximum of the density on a bond between two like atoms of a non-metal or metalloid to those atoms.", "Electrons between the atoms, as in an electride, count as an atom's unless the density has a maximum there."], "values": {"mean_charges_e": {"Pd": -0.62, "Zn": 0.31}, "mean_basin_volumes_Å3": {"Pd": 17.4, "Zn": 12.3}}, "structure": {"cell": {"a": 7.919, "b": 4.741, "c": 5.888, "beta": 130.59}, "sites": [["Pd", "4e", 0, 0.1211, 0.25], ["Zn", "8f", 0.1677, 0.3792, 0.7492]], "relaxed_in": "r²SCAN", "starting_structure": "a calculated one from the Alexandria database"}, "ground_state": {"method": "r²SCAN", "program": "our DFT code", "energy_above_hull_meV_per_atom": 6, "magnetic_order": "none"}, "repeats": [{"of": "Bader's analysis", "report": ["The program critic2 divided VASP's r²SCAN density of our DFT code's structure among the atoms by Bader's method.", "Bader charges, in e, as each element's mean: Pd −0.61 and Zn +0.31."]}], "run_times": {"this_property": ["Our DFT code, r²SCAN single point with Bader charges (6 atoms, 1,089 k-points): 35 s on 4 vCPUs (AMD EPYC)."]}}